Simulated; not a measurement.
{"formula": "Mn2V3O8", "space_group": "C2/m", "property": "magnetic ground state among collinear orders", "method": {"name": "r²SCAN+U (U = 1.7 eV on Mn and 1 eV on V)", "program": "dft", "known_error": "On oxides and halides with a U in our tests, it told rightly whether a magnet has a net moment or is an antiferromagnet in 158 of 184, missed measured ordered moments by 0.3 μB on average, and gave an order to 10 of 11 that really have none. Its competing phases and elements may have used one too. Put on one zero, their energies agreed within 0.13 meV per atom in nine of ten, but about one magnetic run in fifty ended in another state."}, "notes": ["The moments are spins alone, and a site's is that within a sphere whose radius is about 0.4 of its atom's shortest bond.", "A label such as V1 counts that element's sites, in the structure's order.", "In our tests on oxides, the gap in r²SCAN with a U missed measured ones by 0.5 eV on average, and was about as often too wide as too narrow."], "caution": "Some of these results are doubtful; see the notes after them.", "structure": {"cell": {"a": 10.594, "b": 5.975, "c": 4.832, "beta": 111.08}, "sites": [["Mn", "4i", 0.2763, 0, 0.8408], ["V", "2a", 0, 0, 0], ["V", "4h", 0, 0.2732, 0.5], ["O", "4i", 0.1025, 0, 0.3977], ["O", "4i", 0.3945, 0, 0.5764], ["O", "8j", 0.1128, 0.2244, 0.8907]], "relaxed_in": "r²SCAN+U (U = 1.7 eV on Mn and 1 eV on V)", "starting_structure": "a calculated one from the Alexandria database"}, "values": {"magnetic_order": "antiferromagnetic", "kind_of_order_is_decided_in_this_method": true, "net_moment_μB_per_formula_unit": 0.0, "site_moments_μB": {"Mn": [4.15, -4.15], "V1": [0.84, -0.84], "V2": [0.78, -0.78]}, "list_of_orders": [{"order": "spins opposed in none of the V2–V2 pairs at 2.79 Å, half of the V1–V2 pairs at 2.91 Å, none of the Mn–V2 pairs at 3.25 Å and half of the Mn–V1 pairs at 4.12 Å", "energy_meV_per_magnetic_atom": -1.4}, {"order": "parallel spins", "energy_meV_per_magnetic_atom": 0}, {"order": "the ground state's order (spins opposed in all of the V2–V2 pairs at 2.79 Å, none of the V1–V2 pairs at 2.91 Å, none of the Mn–V2 pairs at 3.25 Å and none of the Mn–V1 pairs at 4.12 Å)", "energy_meV_per_magnetic_atom": 2.5}, {"order": "spins opposed in all of the V2–V2 pairs at 2.79 Å, half of the V1–V2 pairs at 2.91 Å, half of the Mn–V2 pairs at 3.25 Å and all of the Mn–V1 pairs at 4.12 Å", "energy_meV_per_magnetic_atom": 11.3}, {"order": "Mn opposed to V (spins opposed in none of the V2–V2 pairs at 2.79 Å, none of the V1–V2 pairs at 2.91 Å, all of the Mn–V2 pairs at 3.25 Å and all of the Mn–V1 pairs at 4.12 Å)", "energy_meV_per_magnetic_atom": 17.2}]}, "ground_state": {"method": "r²SCAN+U", "program": "dft", "energy_above_hull_meV_per_atom": 27}, "notes_on_the_results": {"notes": ["By their coarse meshes of k-points, the list's energies can be several meV off.", "Spins are opposed in all of the V2–V2 pairs at 2.71 Å and in none of the V1–V2 pairs at 2.92 Å. The spins form (110) layers 1.4 to 2.3 Å apart, three up and three down. The pairs that O bridges at over 140° are Mn–O–V at 4.06 Å (164°), all parallel.", "This is the lowest state found from 22 collinear starts. The list's distances and energies, per Mn or V atom, are from rougher runs with fewer k-points, on the structure relaxed from parallel spins. With the two compared states relaxed and with the full k-points, this state lies 3.1 meV per Mn or V atom below parallel spins. The order that is lowest in the list ends 1.1 meV per Mn or V atom above this one. The list leaves out further states, from +4.5 up.", "The electrons with a U may settle in several states, and this is the lowest that a search found in this cell."]}}